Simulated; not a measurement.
{"step": "CH2C* + O* → CHC* + OH*", "face": "Ru(10-11)", "about": "Part of a network of reactions for the thermal atomic layer deposition of Ru on itself. The slab was cut from the crystal at rev-vdW-DF2's lattice (a = 2.711, c = 4.276 Å), and is 6.5 Å thick, with its lowest 50% of atoms held. In rev-vdW-DF2 its surface energy is 10% above that of the lowest face that was tried, (0001). In rev-vdW-DF2's tests of this slab with Cl, CO and an adatom, a finer k-mesh than the energies' moved an energy of adsorption by up to 0.02 eV (1.0%), a wider cell (where the site was the same) by 0.008 eV (0.4%), and more held layers by 0.09 eV (4.8%), where the percentages are of those energies' mean size.", "method": "Plane-wave PAW DFT in our DFT code. rev-vdW-DF2 made the structures and vibrations, from starts that learned potentials proposed, and r²SCAN+rVV10, optB88-vdW and RPBE are single points on those structures. optB88-vdW is close kin to rev-vdW-DF2, so their agreement shows little, and RPBE has no dispersion, so it binds large fragments too weakly. A star marks what is adsorbed. Each fragment is alone in its cell on a clean face, where a film that grows is crowded and rough. Energies are electronic, with no zero-point energy unless they say so. The slab is Ru56, with its lowest 28 atoms held, in a cell of 0.93 nm² by 22.5 Å, with a dipole correction. Its k-mesh is 2×2 shifted for structures and 3×3 for energies, which are extrapolated from a Gaussian smearing of 0.2 eV. Each energy had a search for lower electronic states. rev-vdW-DF2's also tested for a magnet, and the other methods have spin only where it found one. Wavenumbers are with the slab held still, so by the reduced mass the stretch of a bond to one of its atoms is too low, by up to about half where that atom is much the lighter. Reactants and products are each at their lowest found, and apart, from runs that aren't among those timed here. Atoms count as bonded within 1.22 times the sum of their covalent radii plus 0.1 Å, and hollows of different stacking aren't told apart.", "search": "The learned potential PET-MAD began 18 scans and 40 guesses with the bonds half made, and refined the lowest, which it also tried at 24 other places. Another learned potential climbed from 32 copies of the lowest tops. DFT tried 1 of the lowest paths, and a lower one may exist. Moves between sites and conformers are taken to be faster than the step. One calculator jumped between all these structures, which is the likely cause of any warning on its trajectory's energy.", "known_errors": ["Against 15 barriers of small molecules on Ru, Rh, Ir and NiAl, derived from measurements (three are those of functionals that match molecular beams, one of them RPBE), the mean absolute error was 0.41 eV (46% of the mean size) in rev-vdW-DF2, 0.50 (55%) in r²SCAN+rVV10, 0.35 (39%) in optB88-vdW and 0.16 (18%) in RPBE. On average rev-vdW-DF2 put the 7 from the gas 0.56 eV (77%) too low, the 5 splittings on the surface 0.29 eV (31%) too low and the 3 recombinations 0.28 eV (22%) too high. In rev-vdW-DF2, 29 differences between them of over 0.2 eV (0.87 on average) were 58% off, and 86% had the right sign. So rev-vdW-DF2 missed our pass mark (0.2 eV and 25%, with differences under 50% off and 85% right in sign). RPBE met it. Trends between faces are barely tested. No measured case had a halogen, a precursor or a large ligand, or was on Mo or a silicide.", "A random 162 steps were searched again on PET-MAD alone, about three times as hard and from another seed. In rev-vdW-DF2 its top was over 0.1 eV lower (about 14% of a typical barrier) in 24, and that much higher in 11. Only 10 of the lower ones were converged saddles that lead to the products, and those were at most 0.5 eV lower.", "As a test of the program alone, VASP made r²SCAN+rVV10 single points on the same structures for 1099 steps of smaller fragments without spin. Its barriers differed from our DFT code's by a mean 0.004 eV (0.6% of their mean size), and by at most 0.03."], "outcome": "The top is a saddle that was converged on DFT's forces, with a negative curvature along its mode. DFT relaxations from its two sides gave the structures before and after it. Those could stop at 0.05 eV/Å, so either may be a shelf and no true minimum.", "top_above_the_reactants_eV": {"rev-vdW-DF2": 1.29, "r²SCAN+rVV10": 1.37, "optB88-vdW": 1.35, "RPBE": 1.39, "range": "0.10 eV, 7% of their mean size (0.08 eV without RPBE)"}, "reaction_energy_eV": {"rev-vdW-DF2": 0.28, "r²SCAN+rVV10": 0.19, "optB88-vdW": 0.35, "RPBE": 0.39, "range": "0.20 eV, 66% of their mean size (0.16 eV without RPBE)", "signs": "agree"}, "rates": {"about": "By transition-state theory, at kT/h over the highest in free energy of the top and the two sides, with no tunnelling, diffusion or count of equivalent paths. Where two fragments meet, a constant is per site, and is to be multiplied by both coverages. The adsorbate's atoms vibrate harmonically on a rigid slab, with imaginary modes and those under 50 cm⁻¹ raised to that, which understates the entropy of what is loosely bound.", "°C": [200, 300, 400], "forward": {"rev-vdW-DF2_zero_point_change_to_the_top_eV": -0.17, "rev-vdW-DF2_prefactor_over_the_top_at_300_°C_per_s": "5.5e+12", "log10_rate_constant_per_s": {"rev-vdW-DF2": [0.7, 2.9, 4.4], "r²SCAN+rVV10": [0.0, 2.2, 3.8], "optB88-vdW": [0.2, 2.4, 4.0], "RPBE": [-0.3, 2.1, 3.7], "range": [1.0, 0.8, 0.7], "range_without_RPBE": [0.7, 0.7, 0.6]}}, "backward": {"rev-vdW-DF2_zero_point_change_to_the_top_eV": -0.14, "rev-vdW-DF2_prefactor_over_the_top_at_300_°C_per_s": "3.6e+12", "log10_rate_constant_per_s": {"rev-vdW-DF2": [3.2, 4.9, 6.0], "r²SCAN+rVV10": [1.5, 3.4, 4.8], "optB88-vdW": [3.4, 5.0, 6.2], "RPBE": [3.4, 5.0, 6.1], "range": [1.9, 1.6, 1.4], "range_without_RPBE": [1.9, 1.6, 1.4]}}}, "in_rev-vdW-DF2": {"apart": {"CH2C*": "C to 4 Ru; C to 1 Ru", "O*": "O to 3 Ru", "CHC*": "C to 4 Ru; C to 2 Ru", "OH*": "O to 3 Ru"}, "along_the_path": {"before": {"eV_against_the_top_on_the_structures_mesh": -0.77, "parting_C2–H3_Å": 1.1, "forming_H3–O5_Å": 2.78, "bonded": "C to 4 Ru; C to 1 Ru; O to 2 Ru"}, "top": {"eV_against_the_top_on_the_structures_mesh": 0.0, "parting_C2–H3_Å": 1.33, "forming_H3–O5_Å": 1.38, "bonded": "C to 4 Ru; C to 2 Ru; O to 2 Ru"}, "after": {"eV_against_the_top_on_the_structures_mesh": -0.84, "parting_C2–H3_Å": 2.27, "forming_H3–O5_Å": 0.98, "bonded": "C to 4 Ru; C to 2 Ru; O to 2 Ru"}}, "at_the_top": {"bonds_to_the_slab_Å": {"C1–Ru(s)": [2.09, 2.12, 2.12, 2.2], "C2–Ru(s)": [2.16, 2.28], "O5–Ru(s)": [1.97, 1.98]}, "own_bonds_Å": {"C1–C2": 1.41, "C2–H3": 1.33, "C2–H4": 1.1}, "bader_charge_e": -1.36, "bader_charges_e": {"C1": -0.54, "C2": -0.4, "H3": 0.36, "H4": 0.1, "O5": -0.89}, "work_function_eV": {"clean": 5.2, "with_it": 5.09}, "d_band_centre_of_the_bonded_atoms_when_clean_eV": -1.38, "largest_move_of_a_slab_atom_Å": 0.12, "wavenumbers_cm-1": "1353i 243 268 335 362 384 411 439 550 663 819 894 1179 1329 3009", "structure_Å": "C1 0.00 0.00 0.85; C2 0.26 1.15 1.62; H3 -0.03 2.44 1.47; H4 0.56 1.12 2.68; O5 0.05 3.81 1.35; Ru(s) 1.29 1.39 -0.27; Ru(s) 1.27 -1.30 -0.24; Ru(s) -1.39 1.40 0.08; Ru(s) -1.38 -1.35 0.05; Ru(s) 1.28 4.13 -0.16; Ru(s) -1.43 4.14 0.09"}}, "run_times": ["a search for a fragment's poses with the learned potential PET-MAD (60 atoms): 131 s on 16 vCPUs (Intel Xeon).", "a search for a step's saddles with the learned potential PET-MAD (61 atoms): 1,116 s on 16 vCPUs (Intel Xeon).", "rev-vdW-DF2 search for a saddle and its ends in our DFT code, with the learned potential PET-MAD choosing the steps (61 atoms): 414 s on 16 vCPUs (AMD EPYC).", "rev-vdW-DF2 relaxation of a slab in our DFT code (56 atoms): 27 s on 16 vCPUs (AMD EPYC).", "rev-vdW-DF2 single point on a slab in our DFT code, with a search for lower electronic states, 3 runs (56 to 61 atoms): 19 to 374 s each on 16 vCPUs (AMD EPYC, Intel Xeon).", "r²SCAN+rVV10 single point on a slab in our DFT code, with a search for lower electronic states, 2 runs (56 to 61 atoms): 111 to 134 s each on 16 vCPUs (AMD EPYC).", "optB88-vdW single point on a slab in our DFT code, with a search for lower electronic states, 2 runs (56 to 61 atoms): 45 to 57 s each on 16 vCPUs (AMD EPYC, Intel Xeon).", "RPBE single point on a slab in our DFT code, with a search for lower electronic states, 2 runs (56 to 61 atoms): 39 to 65 s each on 16 vCPUs (AMD EPYC, Intel Xeon).", "searches for saddles and their ends with a learned potential, and not DFT (61 atoms): 14 s on one shared H100.", "rev-vdW-DF2 force constants of an adsorbate by finite differences in our DFT code (61 atoms): 1,027 s on 16 vCPUs (AMD EPYC)."]}